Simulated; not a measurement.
{"formula": "V9Mo", "space_group": "C2/m", "property": "electric field gradients and quadrupole couplings", "method": {"name": "r²SCAN", "program": "dft", "known_error": "In our tests on 74 crystals, none a known magnet or with a U, 83 quadrupole couplings lay typically 10% from the measured ones, but small ones can be far off, and in four salts with nearly degenerate d orbitals Fe's Mössbauer splittings were mostly 1.6 to 3 times too large."}, "notes": ["The gradients are for atoms at rest. Vzz is the tensor's principal value of largest size. A coupling is the size of eQVzz/h, for the isotope's tabulated quadrupole moment Q (Stone, IAEA, INDC(NDS)-0833, 2021). A site's number counts its element's sites in the structure's order.", "The gradients are those of the magnetic state, whose order, uneven filling of the orbitals or slight distortion can give a site a gradient or an asymmetry that the structure's symmetry forbids. Where it makes a site's atoms differ, the largest is given. An NQR line leaves out the hyperfine field of that order, which would split it.", "The remaining notes are on the crystal's structure and ground state.", "r²SCAN can give a metal moments that are too large, or that the real one lacks, and can choose the wrong order."], "caution": "Some of these results are doubtful; see the notes after them.", "values": {"sites": {"V1": {"Vzz_1e21_V_per_m2": 0.55, "asymmetry": 0.94, "Vzz_axis": "along b", "isotope": "51V", "quadrupole_coupling_size_MHz": 0.685, "highest_NQR_line_MHz": 0.133}, "V2": {"Vzz_1e21_V_per_m2": 0.18, "asymmetry": 0.08, "Vzz_axis": "at 55° to its shortest bond (to V)", "isotope": "51V", "quadrupole_coupling_size_MHz": 0.223, "highest_NQR_line_MHz": 0.048}, "V3": {"Vzz_1e21_V_per_m2": -0.48, "asymmetry": 0.47, "Vzz_axis": "along b", "isotope": "51V", "quadrupole_coupling_size_MHz": 0.6, "highest_NQR_line_MHz": 0.126}, "V4": {"Vzz_1e21_V_per_m2": -0.46, "asymmetry": 0.92, "Vzz_axis": "towards a neighbouring V", "isotope": "51V", "quadrupole_coupling_size_MHz": 0.58, "highest_NQR_line_MHz": 0.113}, "V5": {"Vzz_1e21_V_per_m2": -0.45, "asymmetry": 0.6, "Vzz_axis": "towards a neighbouring V", "isotope": "51V", "quadrupole_coupling_size_MHz": 0.565, "highest_NQR_line_MHz": 0.116}, "Mo": {"Vzz_1e21_V_per_m2": 3.82, "asymmetry": 0.13, "isotope": "95Mo", "quadrupole_coupling_size_MHz": 2.03, "highest_NQR_line_MHz": 0.607}}}, "structure": {"cell": {"a": 12.533, "b": 4.181, "c": 5.261, "beta": 98.81}, "sites": [["V", "2a", 0, 0, 0], ["V", "4i", 0.2018, 0, 0.3988], ["V", "4i", 0.2012, 0, 0.9021], ["V", "4i", 0.3981, 0, 0.8087], ["V", "4i", 0.3995, 0, 0.3021], ["Mo", "2c", 0, 0, 0.5]], "relaxed_in": "r²SCAN", "starting_structure": "a guess, made by putting other elements into another crystal's structure, and relaxing or resizing it with learned potentials"}, "ground_state": {"method": "r²SCAN", "program": "dft", "energy_above_hull_meV_per_atom": 12, "magnetic_order": "antiferromagnetic", "kind_of_order_is_decided_in_this_method": false}, "notes_on_the_results": {"notes": ["By Löwdin's projections, V1's d orbitals hold 4.02 electrons, and dxy + dx²−y² − (dxz + dyz)/2 − dz² is −0.07, with z along the axis of Vzz; V3's d orbitals hold 3.99 electrons, and dxy + dx²−y² − (dxz + dyz)/2 − dz² is −0.07, with z along the axis of Vzz; V4's d orbitals hold 4.00 electrons, and dxy + dx²−y² − (dxz + dyz)/2 − dz² is 0.00, with z along the axis of Vzz. These counts move charge from anions to cations, so they compare only between sites with like neighbours, and to about 0.03 electron. A positive imbalance makes Vzz more positive, but uneven p orbitals, which aren't counted, often outweigh it.", "At Mo, a coarser mesh of k-points may change the gradient by up to a quarter, or by 0.04 × 10²¹ V/m² where it is small.", "Where the asymmetry is near 1, Vzz's sign and axis say little.", "The remaining notes are on the crystal's structure and ground state.", "The magnetic order is undecided, since the lowest states are too close to rank with confidence."]}, "run_times": {"this_property": ["r²SCAN single point with electric field gradients, 2 runs (10 atoms, spin-polarised): 5.6 min (1,440 k-points) and 9.2 min (3,120 k-points) on 16 vCPUs (AMD EPYC).", "r²SCAN single point (10 atoms, 768 k-points, spin-polarised): 2.9 min on 16 vCPUs (AMD EPYC).", "Together these used 4.7 vCPU-hours."]}}